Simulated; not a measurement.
{"formula": "AgCuAl2Te4", "space_group": "I-42m", "property": "point defect", "of": {"defect": "interstitial Te"}, "method": {"name": "HSE06 supercell at one k-point, with the atoms held where r²SCAN+rVV10 left them after a search in PBEsol, and corrected for its size", "program": "VASP 6.6.1, with our DFT code for the band gap and the permittivities, and pydefect 0.10.1 for the correction"}, "notes": ["Charges from +2 to −2 were calculated, in a supercell of 48 atoms whose images lie 11.4 Å apart. There, at one mean-value k-point, away from Γ, VASP relaxed 16 defect structures with PBEsol, and then, with r²SCAN+rVV10, the best at each charge that the defect held. A relaxation stops, often at its first step in the second functional, once it is predicted to gain under 4 meV more in the first or 8 meV in the second, and that gain is counted. One that runs out of steps may have up to 50 meV left. The size correction (after Kumagai and Oba) uses a static permittivity of 9.5 to 10.0 by axis.", "Each charge's spin was chosen at a k-point that splits degenerate levels, and in PBEsol unless another came close there, so a higher one may be the true one. Only its likeliest places were calculated, so a lower one may have been missed. Only the nearest neighbours are listed, so longer bonds may be left out.", "The remaining notes are on the crystal's structure and ground state.", "r²SCAN+rVV10 puts Cu's and Ag's filled d levels too high, so such a compound's gap is typically 0.6 to 1.1 eV too narrow, and can close.", "With spin–orbit coupling a gap in r²SCAN+rVV10 is usually too narrow, so it needn't be nearer the real one than the gap without."], "caution": "Some of these results are doubtful; see the notes after them.", "values": {"host_band_gap_eV": 1.49, "stable_charges": [1, 0], "transition_levels": [{"charges": "+1/0", "above_valence_band_eV": 0.39, "below_conduction_band_eV": 1.1}]}, "structure": {"cell": {"a": 6.072, "c": 12.382}, "sites": [["Ag", "2a", 0, 0, 0], ["Cu", "2b", 0, 0, 0.5], ["Al", "4d", 0, 0.5, 0.25], ["Te", "8i", 0.2368, 0.2368, 0.3747]], "relaxed_in": "r²SCAN+rVV10", "starting_structure": "a calculated one from the Alexandria database"}, "ground_state": {"method": "r²SCAN+rVV10", "program": "our DFT code", "energy_above_hull_meV_per_atom": 22, "magnetic_order": "none"}, "notes_on_the_results": {"notes": ["VASP then ran HSE06 on five of the defect's structures and on the perfect cell, with the atoms held. Those are the states that were stable in r²SCAN or might become so, and the hybrid hasn't tested any other charge. The valence-band top is the perfect cell's highest level, moved by r²SCAN's step from its k-point to the true top, and the gap of 1.5 eV is HSE06's by our DFT code. These values leave out spin–orbit coupling, which narrows the ground state's gap by 0.17 eV.", "As the Fermi level rises through the gap, the defect's charge goes from +1 to 0. (+1/0) lies 0.39 eV above the valence-band top and 1.10 eV below the conduction-band bottom. No negative state was found to be stable in the gap (though the crossing (0/−2) lies only 0.08 eV inside the conduction band).", "Counting from the valence-band top, the study from r²SCAN+rVV10's energies, in the same gap, has (+1/0) at 0.45 eV.", "At a charge of 0, it has 1 Al at 2.50 Å, 1 Te at 2.77 Å and 1 Ag at 3.14 Å, and one Te atom has moved 1.2 Å away from it. At a charge of +1, with one unpaired electron and 63% of the atoms' spin on two Te and one Cu, it has 1 Al at 2.57 Å, 1 Cu at 2.69 Å, 1 Te at 2.72 Å and 1 Ag at 2.90 Å, and one Te atom has moved 1.5 Å away from it.", "At a charge of −2 at least one starting structure didn't settle, or rearranged the whole cell, and is left out. Not every starting structure settled in the search for a distortion that traps a hole at a charge of −2, so a lower state at a charge of −1 may have been missed."], "on_the_method": {"known_error": "This sort of defect wasn't checked systematically, but donors' levels deeper than 0.1 eV were 0.3 eV from measured ones on average, and anion vacancies' 0.5 eV."}}, "run_times": {"this_property": ["Our DFT code, r²SCAN single point, 2 runs (8 atoms): 7 s (36 k-points) and 14 s (200 k-points) on 4 vCPUs (AMD EPYC).", "Our DFT code, r²SCAN single point with band energies, 2 runs (8 atoms, 36 k-points): 10 s (bands at 14 k-points) and 15 s (bands at 49 k-points) on 4 vCPUs (AMD EPYC).", "Our DFT code, HSE06 single point with band energies (8 atoms, 75 k-points, bands at 3 k-points): 83 s on 16 vCPUs (AMD EPYC).", "Our DFT code, r²SCAN single point with band energies (8 atoms, 75 k-points, bands at 4 k-points): 8 s on 4 vCPUs (AMD EPYC).", "Our DFT code, r²SCAN DFPT Γ-point phonons, permittivity and Born charges with their ground state (8 atoms, 5×5×5 k-mesh, 9×9×9 k-mesh for the density and further k-points of its own for the field's response): 2.0 min on 16 vCPUs (AMD EPYC).", "pydefect, finite-size charge corrections, 27 runs: 2 to 4 s each on 4 vCPUs (AMD EPYC), summing to 68 s.", "Its runs, timed or not, include those on the perfect crystal, and the semilocal search for the defect's structures."]}}